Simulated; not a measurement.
{"formula": "La2Ti2O7", "space_group": "P2_1", "property": "the gap in a hybrid made for molecules, with unscreened exchange at long range", "method": {"name": "a long-range corrected hybrid, starting from the crystal as relaxed in r²SCAN", "program": "dft", "settings": {"hybrid": "CAM-B3LYP"}, "run_in": "CAM-B3LYP", "as_run": ["The DFT code calculated the crystal as relaxed in r²SCAN, with no atom moved, in CAM-B3LYP, which has 19% exact exchange at short range and 65% at long range, with parameters fitted to molecules."], "in_general": "CAM-B3LYP (Yanai et al., 2004) and LC-ωPBE (Vydrov and Scuseria, 2006) lack a crystal's screening. Spin–orbit coupling and zero-point motion are left out. Allowing for those, in our tests CAM-B3LYP's gaps were 1 to 3 eV too wide in semiconductors and main-group oxides, and LC-ωPBE's 4 to 5, reaching 5 and 7 with partly filled d shells. CAM-B3LYP was within about 1 eV in alkali halides and alkaline-earth fluorides. The DFT code gives the levels and the moments. Our own scripts find the band edges, taking levels between the k-mesh's points from a like hybrid of shorter range."}, "notes": ["The DFT code calculated the crystal as relaxed in r²SCAN, with no atom moved, in CAM-B3LYP, which has 19% exact exchange at short range and 65% at long range, with parameters fitted to molecules."], "structure": {"cell": {"a": 7.784, "b": 5.564, "c": 13.078, "beta": 98.57}, "sites": [["La", "2a", 0.1474, 0, 0.0819], ["La", "2a", 0.2267, 0.5906, 0.4026], ["La", "2a", 0.2792, 0.0963, 0.6148], ["La", "2a", 0.3505, 0.5429, 0.8894], ["Ti", "2a", 0.0318, 0.5845, 0.6193], ["Ti", "2a", 0.0775, 0.0533, 0.8225], ["Ti", "2a", 0.4168, 0.5491, 0.1741], ["Ti", "2a", 0.4726, 0.0858, 0.379], ["O", "2a", 0.0334, 0.3308, 0.5178], ["O", "2a", 0.0297, 0.8959, 0.686], ["O", "2a", 0.0864, 0.7929, 0.9076], ["O", "2a", 0.1033, 0.3861, 0.7266], ["O", "2a", 0.1216, 0.2734, 0.9303], ["O", "2a", 0.1741, 0.6319, 0.1952], ["O", "2a", 0.2233, 0.0508, 0.3924], ["O", "2a", 0.2733, 0.6612, 0.5932], ["O", "2a", 0.3274, 0.0217, 0.8084], ["O", "2a", 0.3834, 0.2782, 0.1028], ["O", "2a", 0.4033, 0.7633, 0.0611], ["O", "2a", 0.4381, 0.4001, 0.3154], ["O", "2a", 0.476, 0.3302, 0.5197], ["O", "2a", 0.4897, 0.8919, 0.2704]], "relaxed_in": "r²SCAN", "starting_structure": "a measured one from the Crystallography Open Database"}, "values": {"band_gap_by_CAM-B3LYP_in_eV": 7.61}, "notes_on_the_results": {"notes": ["Band gap (CAM-B3LYP): 7.61 eV, indirect, from a point near k = (0, 0.18, 0) to Γ. At their nearest, the two edges' k-points lie 0.20 Å⁻¹ apart. The least direct gap is 7.63 eV, at Γ. r²SCAN's own gap is 3.31 eV, and its least direct gap is 3.33 eV. Here k is in the reciprocal axes of the conventional cell."]}, "run_times": {"this_calculation": ["CAM-B3LYP single point (44 atoms, 12 k-points): 5.7 min on 16 vCPUs (AMD EPYC).", "The DFT code, double-range-separated hybrid single point with band energies (44 atoms, 12 k-points, bands at 7 k-points): 9.1 min on 16 vCPUs (AMD EPYC).", "Together these used 3.9 vCPU-hours."]}}